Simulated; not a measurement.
{"formula": "Sc5Mg2Cu2In", "space_group": "P4/mbm", "property": "plasma frequency and Fermi velocity", "method": {"name": "r²SCAN", "program": "The DFT code and BoltzTraP2 26.3.1", "known_error": "In our tests on 28 metals, its plasma frequencies missed the measured ones by 13% in the median and were mostly too high, most of all in the magnets Fe and FeSn, at 1.7 and 2.6 times the measured."}, "notes": ["BoltzTraP2 interpolated the bands from 880 irreducible k-points. The sums over the Fermi surface are at 300 K, without spin–orbit coupling. The plasma frequency is Drude's, unscreened. All electrons are taken to have one mean free path λ, which isn't calculated. Correlations that make electrons heavier are left out."], "values": {"plasma_frequency_eV": 3.01, "rms_fermi_velocity_1e5_m_per_s": 2.87, "resistivity_times_mean_free_path_1e-16_ohm_m2": 17.5, "lowest_plasma_frequency_eV": 1.94, "highest_plasma_frequency_eV": 4.44, "resistivity_times_mean_free_path_along_best_axis_1e-16_ohm_m2": 8.91, "resistivity_times_mean_free_path_along_worst_axis_1e-16_ohm_m2": 33.6}, "structure": {"cell": {"a": 11.259, "c": 3.433}, "sites": [["Sc", "2c", 0, 0.5, 0.5], ["Sc", "8j", 0.0706, 0.2089, 0.5], ["Mg", "4g", 0.1739, 0.6739, 0], ["Cu", "4g", 0.3739, 0.8739, 0], ["In", "2a", 0, 0, 0]], "relaxed_in": "r²SCAN", "starting_structure": "a calculated one from the Alexandria database"}, "ground_state": {"method": "r²SCAN", "program": "dft", "energy_above_hull_meV_per_atom": 75, "magnetic_order": "none"}, "notes_on_the_results": {"notes": ["The plasma frequency is 1.94 eV in the ab plane and 4.44 along c, with a root mean square of 3.01. On their own k-mesh, these sums have 0.92 states per eV and atom at the Fermi level.", "The resistivity times λ is 33.6 × 10⁻¹⁶ Ω m² in the ab plane and 8.91 along c, with a harmonic mean of 17.5."]}, "run_times": {"this_property": ["r²SCAN single point with band energies, 10 runs (20 atoms, 108 k-points): from 7 s (bands at 30 k-points) to 2.5 min (bands at 320 k-points) on 16 vCPUs, summing to 11 min.", "BoltzTraP2, band interpolation and Boltzmann transport, 5 runs (20 atoms, 14 bands): from 5 s (30 irreducible k-points) to 14 s (880 irreducible k-points) on 4 vCPUs (Intel Xeon), summing to 37 s.", "Together these used 3.0 vCPU-hours."]}}